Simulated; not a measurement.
{"formula": "La2InAl", "space_group": "Imm2", "property": "electric field gradients and quadrupole couplings", "method": {"name": "r²SCAN", "program": "dft", "known_error": "In our tests on 74 crystals, 83 quadrupole couplings of various elements lay typically 10% from the measured ones, and within 25% four times in five, though small ones can be far off."}, "notes": ["The gradients are for atoms at rest. Vzz is the tensor's principal value of largest size. A coupling is the size of eQVzz/h, for the isotope's tabulated quadrupole moment Q (Stone, IAEA, INDC(NDS)-0833, 2021). A site's number counts its element's sites in the structure's order.", "Spin–orbit coupling is left out, which can move the gradients at and beside In. In our tests it moved some heavy elements' by next to nothing, and Bi's in Bi₂Se₃ by over half."], "caution": "Some of these results are doubtful; see the notes after them.", "structure": {"cell": {"a": 4.214, "b": 5.067, "c": 10.743}, "sites": [["La", "2a", 0, 0, 0], ["La", "2b", 0, 0.5, 0.222], ["In", "2a", 0, 0, 0.4451], ["Al", "2b", 0, 0.5, 0.7745]], "relaxed_in": "r²SCAN", "starting_structure": "a calculated one from the Alexandria database"}, "values": {"sites": {"La1": {"Vzz_1e21_V_per_m2": -12.3, "asymmetry": 0.81, "isotope": "139La", "quadrupole_coupling_size_MHz": 61.1, "highest_NQR_line_MHz": 12.2}, "La2": {"Vzz_1e21_V_per_m2": -12.1, "asymmetry": 0.72, "isotope": "139La", "quadrupole_coupling_size_MHz": 60.3, "highest_NQR_line_MHz": 12.2}, "In": {"Vzz_1e21_V_per_m2": -7.98, "asymmetry": 0.19, "isotope": "115In", "quadrupole_coupling_size_MHz": 149, "highest_NQR_line_MHz": 24.7}, "Al": {"Vzz_1e21_V_per_m2": -1.55, "asymmetry": 0.11, "Vzz_axis": "along b", "isotope": "27Al", "quadrupole_coupling_size_MHz": 5.5, "highest_NQR_line_MHz": 1.65}}}, "ground_state": {"method": "r²SCAN", "program": "dft", "energy_above_hull_meV_per_atom": 32, "magnetic_order": "none"}, "notes_on_the_results": {"notes": ["By Löwdin's projections, Al's p orbital along the axis of Vzz holds 0.82 electrons, and the two across it 0.70 each on average. These counts move charge from anions to cations, so they compare only between sites with like neighbours, and to about 0.03 electron. In our tests an imbalance of under 0.2 electron followed the gradient poorly.", "At La1, La2 and In, a coarser mesh of k-points may change the gradient by up to a quarter, or by 0.04 × 10²¹ V/m² where it is small.", "Where the asymmetry is near 1, Vzz's sign and axis say little."]}, "run_times": {"this_property": ["r²SCAN single point with electric field gradients, 2 runs (4 atoms): 20 s (3,840 k-points) and 22 s (9,720 k-points) on 16 vCPUs (AMD EPYC).", "r²SCAN single point (4 atoms, 2,000 k-points): 72 s on 4 vCPUs (Intel Xeon).", "Together these used 16 vCPU-minutes."]}}